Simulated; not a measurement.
{"formula": "LiLa2TaO6", "space_group": "P2_1/c", "property": "band gap under pressure", "method": {"name": "r²SCAN, from cells of slightly less and more volume with the shape and atoms relaxed, at 0 K", "program": "dft", "known_error": "In our tests of r²SCAN on nine mostly stiff crystals without moments, the gap's dE/d ln V was on average 1.0 eV from the measured one and its dE/dP 7 meV per GPa, though a soft crystal's error per GPa can be many times that."}, "notes": ["The slopes leave out spin–orbit coupling, which can change them.", "The remaining notes are on the crystal's structure and ground state.", "In a wide-gap oxide of Ti, V, Nb, Ta, Mo or W, the gap in r²SCAN is typically 0 to 15% below the measured edge of absorption, by our tests."], "caution": "Some of these results are doubtful; see the notes after them.", "structure": {"cell": {"a": 5.625, "b": 5.774, "c": 9.723, "beta": 125.03}, "sites": [["Li", "2a", 0, 0, 0], ["La", "4e", 0.2378, 0.0498, 0.7481], ["Ta", "2d", 0.5, 0, 0.5], ["O", "4e", 0.1684, 0.1905, 0.454], ["O", "4e", 0.26, 0.7163, 0.4478], ["O", "4e", 0.354, 0.0313, 0.2602]], "relaxed_in": "r²SCAN", "starting_structure": "a calculated one from the Open Quantum Materials Database"}, "values": {"gap_slope_with_pressure_meV_per_GPa": null, "gap_slope_with_log_volume_eV": null, "least_direct_gap_slope_with_log_volume_eV": null, "hydrostatic_bulk_modulus_GPa": 101}, "ground_state": {"method": "r²SCAN", "program": "dft", "energy_above_hull_meV_per_atom": 3, "band_gap_eV": 4.47, "band_gap_with_spin_orbit_eV": 4.46, "magnetic_order": "none"}, "notes_on_the_results": {"notes": ["With 2% less and more volume (steps of 0.02 in ln V), and the shape and atoms relaxed, the pressure changes by +2.11 and −1.95 GPa, which is a bulk modulus of 101 GPa. Each 1% of volume changes a by 0.23%, b by 0.49% and c by 0.24%, and the angles too.", "The r²SCAN gap changes by −14 meV when squeezed and by −10 meV when stretched. Those make no single slope. The squeezed side alone gives a dE/d ln V of 0.71 eV and the stretched side −0.52, and neither counts as a result.", "The least direct gap changes by −2 meV when squeezed and by −7 meV when stretched. Those make no single slope. The squeezed side alone gives a dE/d ln V of 0.11 eV and the stretched side −0.33, and neither counts as a result."]}, "run_times": {"this_property": ["r²SCAN relaxation in a fixed cell, 7 runs (20 atoms, 150 k-points): from 13 s (1 step) to 32 s (5 steps) on 16 vCPUs (AMD EPYC), summing to 2.6 min.", "r²SCAN single point with band energies, 3 runs (20 atoms, 36 k-points, bands at 61 k-points): 11 to 14 s each on 16 vCPUs (AMD EPYC), summing to 38 s.", "Together these used 52 vCPU-minutes."]}}